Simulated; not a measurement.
{"formula": "Sm", "space_group": "R-3m", "property": "optical response and colour of a metal", "method": {"name": "r²SCAN", "program": "our DFT code", "known_error": "In our tests on 21 metals, its reflectance near 633 nm missed the measured one by 4 percentage points in the median, but by 19 to 28 in copper, TiN and AuAl₂, and in an earlier test by 38 in VN."}, "notes": ["The spectrum is that of independent particles, without local fields or spin–orbit coupling. The free electrons' damping isn't calculated, but taken as 0.1 eV. The transitions between bands are smeared by 0.1 eV, and their lifetimes, which would smooth peaks and dips, are left out.", "The 4f electrons of Sm are held in the core, so every transition from or to them is missing.", "The remaining notes are on the crystal's structure and ground state.", "Sm is calculated as trivalent, with its 4f electrons held in the core, so their moment and levels are left out. Its PAW file is pslibrary's, regenerated with an added f projector that was set by agreement with VASP."], "caution": "Some of these results are doubtful; see the notes after them.", "values": {"unscreened_plasma_energy_of_free_electrons_eV": null, "reflectance_percent": null, "colour_CIELAB": null}, "structure": {"cell": {"a": 3.68, "c": 26.449}, "sites": [["Sm", "3a", 0, 0, 0], ["Sm", "6c", 0, 0, 0.2225]], "relaxed_in": "r²SCAN", "starting_structure": "a measured one from the Crystallography Open Database"}, "ground_state": {"method": "r²SCAN", "program": "our DFT code", "energy_above_hull_meV_per_atom": 0, "magnetic_order_without_4f_moments": "antiferromagnetic"}, "notes_on_the_results": {"notes": ["Our DFT code's run for the spectrum lost most of the crystal's weak moments, so these figures aren't those of its magnetic state. They aren't given as values.", "The free electrons' plasma energy is 3.90 eV (3.7 across c and 4.3 along c). The plasmon is given for light polarised along c, where the crystal conducts best. With the transitions between bands, the lowest plasmon lies at 11.57 eV, where that polarisation's ε₁ rises through zero and ε₂, with the free electrons' part, is 0.44.", "The transitions between bands give a mean ε₂ of 57 at 0.5 eV, 40 at 1 eV, 21 at 2 eV, 11 at 3 eV and 2.8 at 5 eV. Up to 8 eV, it has a local peak of 2.8 at 7.5 eV. For light polarised along c, their ε₂ is already over 1 at 0.3 eV, the lowest energy that is looked at, so no onset is given. A clear window, in which it stays under 1 just above the plasmon, is looked for only where the plasmon lies under 5 eV.", "At 633 nm (1.96 eV) the mean ε is −5.2 + 22i, so that −ε₁/ε₂ is 0.24, and a flat surface reflects 60%, as a mean over polarisations.", "It reflects 61% at 450 nm, 62% at 550 nm and 60% at 650 nm, with a dip to 57% at 397 nm. In daylight that is a lightness L* of 83, with a* = −2 (red is positive and green negative) and b* = 1 (yellow is positive and blue negative), for a chroma of 2.", "An opaque piece absorbs 36% of sunlight (AM1.5G), and a free film 10 nm thick, with its ε averaged over directions, would pass 21% of daylight.", "A sphere of it in water, far smaller than the wavelength, has a cross-section for absorption, in μm² for each μm³, of 17 from 400 to 700 nm and 4.9 from 700 to 1350 nm, as means over photon energy. It has no strong, clear peak between 0.5 and 5 eV, but rises to 180 by 5 eV. The sphere's plasmon needs ε₁ near −3.5 and a small ε₂.", "From 800 to 2500 nm the transitions between bands give a mean ε₂ of 39. Within that range their ε₂ is 57 at 0.5 eV, 44 at 0.75 eV, 40 at 1 eV, 34 at 1.25 eV and 24 at 1.5 eV.", "From 0.76 eV to 0.84 eV, ε₁ is negative for one polarisation and positive for another. But to count as hyperbolic it has to be larger in size than ε₂ in both, and no such range is 0.05 eV wide. Within that stretch it comes nearest at 0.80 eV, where ε is 0.85 + 48i across c and −20 + 47i along c.", "The remaining notes are on the crystal's structure and ground state.", "DFT often gives a metal weak moments, outside its 4f shells, that the real one lacks, so this one's may not be real. In the real crystal, ordered 4f spins can induce such weak moments, and set their order."]}, "run_times": {"this_property": ["Our DFT code, r²SCAN single point with independent-particle optics (3 atoms, 2,700 k-points, 44 empty bands, k·p interpolation between the k-points, spin-polarised): 24 min on 4 vCPUs (AMD EPYC)."]}}